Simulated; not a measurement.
{"formula": "ZrSnS4", "space_group": "C2/m", "property": "orbital make-up of the electronic states", "method": {"name": "r²SCAN+rVV10, with Löwdin's projections of the states", "program": "our DFT code", "known_error": "In our tests on 61 crystals, our DFT code and VASP agreed within 0.05 eV on a centre and 1 point on a share nine times in ten, but another choice of orbitals often changes a share by 10 to 60% of itself, and typically moves a centre by 0.1 eV, or by 0.3 for an early metal's d and 0.7 for a metal's p."}, "notes": ["Our DFT code projects the states on free atoms' orbitals, made orthogonal by Löwdin's method, and our own script averages over energy, so counts and shares are approximate.", "A shell's centre is the mean energy of the middle 80% of its filled states, over all its element's atoms, and its marks are the means around their 10% and 90% points. Its count includes its share of the bonds, so a formally empty shell has one too.", "Energies are from the valence-band top, and states are counted down to −17 eV. A shell may have gaps between its marks, so its centre is a mean and needn't be a level. Weight in a distant band can pull a mark far out, and the centre too.", "The shares of the highest filled and the lowest empty state are means over any states that are degenerate with them. Those within 0.3 eV can differ, since a flatter band nearby can outweigh that state.", "The rest of the states lies in shells that aren't named, such as most elements' outer s, or in no orbital, as between the atoms. Most metals' empty p shells aren't projected on, so their neighbours' counts and shares take in part of that weight.", "These states are calculated without spin–orbit coupling, which would split Sn 5p."], "caution": "The crystal's structure or ground state is in some doubt; see the notes after the results.", "values": {"filled_shells": {"Zr 4d": {"electrons_per_atom": 2.5, "centre_eV": null, "lower_mark_eV": null, "upper_mark_eV": -1.3}, "Sn 5s": {"electrons_per_atom": 1.2, "centre_eV": -8.05, "lower_mark_eV": -13.6, "upper_mark_eV": -5.7}, "Sn 5p": {"electrons_per_atom": 2.0, "centre_eV": null, "lower_mark_eV": null, "upper_mark_eV": -2.4}, "S 3p": {"electrons_per_atom": 4.6, "centre_eV": -2.2, "lower_mark_eV": -4.5, "upper_mark_eV": -0.7}}, "shares_within_0.3_eV_of_the_valence_band_top_percent": {"S 3p": 96, "Zr 4d": 1, "the rest": 2}, "shares_within_0.3_eV_of_the_conduction_band_bottom_percent": {"Zr 4d": 37, "S 3p": 30, "Sn 5s": 28, "Sn 5p": 1, "the rest": 4}, "shares_of_the_highest_filled_state_percent": {"S 3p": 98, "the rest": 2}, "shares_of_the_lowest_empty_state_percent": {"Zr 4d": 35, "S 3p": 31, "Sn 5s": 30, "the rest": 4}}, "structure": {"cell": {"a": 13.367, "b": 3.657, "c": 6.417, "beta": 117.48}, "sites": [["Zr", "2a", 0, 0, 0], ["Sn", "2d", 0, 0.5, 0.5], ["S", "4i", 0.123, 0, 0.4576], ["S", "4i", 0.3773, 0, 0.0445]], "relaxed_in": "r²SCAN+rVV10", "starting_structure": "a calculated one from the Alexandria database"}, "ground_state": {"method": "r²SCAN+rVV10", "program": "our DFT code", "energy_above_hull_meV_per_atom": 67, "magnetic_order": "none"}, "notes_on_the_results": {"notes": ["Part of Zr 4d lies far down, among the s bands, which pull its lower mark down to −10.5 eV, and can pull its centre too, which comes out at −3.36 eV, so neither is given as a value.", "Part of Sn 5p lies far down, among the s bands, which pull its lower mark down to −12.7 eV, and can pull its centre too, which comes out at −6.19 eV, so neither is given as a value.", "The remaining notes are on the crystal's structure and ground state.", "In r²SCAN+rVV10, a gap as narrow as this crystal's is often half the real one, or less."]}, "run_times": {"this_property": ["Our DFT code, r²SCAN+rVV10 single point with density of states (6 atoms, 405 k-points, 2,560-point k-mesh for the density of states): 21 s on 16 vCPUs (AMD EPYC)."]}}